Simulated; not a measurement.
{"material": "amorphous Al₀.₈Sn₀.₂O₁.₃₇N₀.₁₅ on GaN", "family": "amorphous insulators on GaN and silicon carbide", "design": {"channel": "GaN", "host": "Al", "guest": "Sn", "share": 0.2, "nitrogen": 0.1}, "what": "one periodic stack of amorphous Al₀.₈Sn₀.₂O₁.₃₇N₀.₁₅ and GaN(0001), with two interfaces", "formula": "Al40Ga120Sn10H18N128O77", "method": "Quenched from the melt with the learned potential PET-MAD, and partly relaxed in r²SCAN with the channel's inner planes held. The barriers use this stack's line-up, HSE06 edges for the channel, and dielectric-dependent PBE0 edges for the vibrating glass. The channel is two mirrored halves, whose backs are capped with hydrogen and face each other across a gap.", "check_against_measurements": {"summary": "Barriers for holes were compared with 18 photoemission values from three groups, mostly of simple oxides on GaN. A change of insulator within one group's values was 0.63 eV off, against 1.03 eV for predicting no change, but among the metal oxides alone it was hardly better than predicting no change. Barriers for electrons failed the same check (1.6 eV off, no better than no change), and oxynitrides, the interface's own dipole and the other properties are unchecked.", "properties": {"barrier for holes": {"bar": "missed, with an error in a change of 0.63 eV, where 0.5 was allowed and predicting no change gives 1.03", "least_change_taken_as_resolved": "0.65 eV"}}, "failed": {"barrier for electrons": "an error in a change of 1.63 eV, against a bar of 0.50 and 1.60 for predicting no change"}}, "known_limit": "Against 12 measured cases on GaN and SiC, ten of this method's conduction edges were within about 0.8 eV, as often high as low. MgO's was about 3 eV too low, and that of an oxide of Al and Ti 1.5 eV too high. So a change in the barrier for electrons between insulators was no better than predicting none.", "caveats": ["By our own rule, a cell is partly crystallised if its cations' strongest Bragg peak is over half a perfect crystal's. Glassy ones have 0.15 to 0.4 of it, and some lie between.", "The hybrid's gaps of these glasses can miss those of real films by about 2 eV either way. Silica's is 9.9 eV against a measured 8.9 (Afanas'ev and Stesmans, 2000), and MgO's barriers on GaN are 2.3 eV for holes and 0.1 for electrons, against a measured 1.2 and 2.8 (Supardan and colleagues, 2019)."], "against_photoemission": "This very pair wasn't compared. In the check's Al₂O₃ on GaN, the insulator's conduction edge over the channel's valence edge is 0.13 eV above the median of 3 series of measurements (whose values span 0.8 eV), and the barrier for holes is within 0.1 eV of the median of 2 series of measurements (whose values span 0.8 eV). Nitrogen moves the valence edge, and this design may miss by another amount.", "quench_ps": 13.8, "partly_crystallised": false, "strongest_bragg_peak_of_the_cations": 0.193, "barriers_ev": {"electrons": 0.483, "holes": 1.218}, "r2scan_gap_at_one_k_point_ev": 0.405, "largest_force_left_ev_angstrom": 0.299, "structure_from_learned_potential": {"lattice_angstrom": [[9.567, 5.524, 0.0], [-9.567, 5.524, 0.0], [0.0, 0.0, 45.719]], "sites_fractional": [["Ga", 0.9972, 0.499, 0.6107], ["Ga", 0.1643, 0.8291, 0.6133], ["Ga", 0.0039, 0.0025, 0.6112], ["Ga", 0.1718, 0.3369, 0.6141], ["Ga", 0.3349, 0.6707, 0.6105], ["Ga", 0.3378, 0.1683, 0.6171], ["Ga", 0.5032, 0.5029, 0.6126], ["Ga", 0.6639, 0.8332, 0.6098], ["Ga", 0.5012, 0.0054, 0.6129], ["Ga", 0.669, 0.3398, 0.6161], ["Ga", 0.8281, 0.6675, 0.6141], ["Ga", 0.8384, 0.1715, 0.6151], ["N", 0.1651, 0.6669, 0.5986], ["N", 0.3297, 0.9989, 0.6012], ["N", 0.1728, 0.1695, 0.6003], ["N", 0.3365, 0.5027, 0.5994], ["N", 0.4989, 0.8389, 0.5981], ["N", 0.4996, 0.3336, 0.6004], ["N", 0.6663, 0.6671, 0.5983], ["N", 0.8355, 0.0028, 0.5997], ["N", 0.6714, 0.1725, 0.6007], ["N", 0.8333, 0.5049, 0.5993], ["N", 0.9995, 0.8322, 0.6001], ["N", 0.0033, 0.334, 0.5996], ["Ga", 0.1662, 0.6669, 0.556], ["Ga", 0.3328, 0.0005, 0.5574], ["Ga", 0.1689, 0.1678, 0.5572], ["Ga", 0.3337, 0.4996, 0.5565], ["Ga", 0.4996, 0.8345, 0.5558], ["Ga", 0.5, 0.3327, 0.5575], ["Ga", 0.6668, 0.6659, 0.556], ["Ga", 0.834, 0.0013, 0.5566], ["Ga", 0.668, 0.1683, 0.5575], ["Ga", 0.8322, 0.5003, 0.5568], ["Ga", 0.9996, 0.8324, 0.5568], ["Ga", 0.0003, 0.3326, 0.5567], ["N", 0.0, 0.5, 0.5429], ["N", 0.1667, 0.8333, 0.5429], ["N", 0.0, 0.0, 0.5429], ["N", 0.1667, 0.3333, 0.5429], ["N", 0.3333, 0.6667, 0.5429], ["N", 0.3333, 0.1667, 0.5429], ["N", 0.5, 0.5, 0.5429], ["N", 0.6667, 0.8333, 0.5429], ["N", 0.5, 0.0, 0.5429], ["N", 0.6667, 0.3333, 0.5429], ["N", 0.8333, 0.6667, 0.5429], ["N", 0.8333, 0.1667, 0.5429], ["Ga", 0.0, 0.5, 0.5001], ["Ga", 0.1667, 0.8333, 0.5001], ["Ga", 0.0, 0.0, 0.5001], ["Ga", 0.1667, 0.3333, 0.5001], ["Ga", 0.3333, 0.6667, 0.5001], ["Ga", 0.3333, 0.1667, 0.5001], ["Ga", 0.5, 0.5, 0.5001], ["Ga", 0.6667, 0.8333, 0.5001], ["Ga", 0.5, 0.0, 0.5001], ["Ga", 0.6667, 0.3333, 0.5001], ["Ga", 0.8333, 0.6667, 0.5001], ["Ga", 0.8333, 0.1667, 0.5001], ["N", 0.1667, 0.6667, 0.4861], ["N", 0.3333, 1.0, 0.4861], ["N", 0.1667, 0.1667, 0.4861], ["N", 0.3333, 0.5, 0.4861], ["N", 0.5, 0.8333, 0.4861], ["N", 0.5, 0.3333, 0.4861], ["N", 0.6667, 0.6667, 0.4861], ["N", 0.8333, 1.0, 0.4861], ["N", 0.6667, 0.1667, 0.4861], ["N", 0.8333, 0.5, 0.4861], ["N", 0.0, 0.8333, 0.4861], ["N", 1.0, 0.3333, 0.4861], ["Ga", 0.1667, 0.6667, 0.4433], ["Ga", 0.3333, 1.0, 0.4433], ["Ga", 0.1667, 0.1667, 0.4433], ["Ga", 0.3333, 0.5, 0.4433], ["Ga", 0.5, 0.8333, 0.4433], ["Ga", 0.5, 0.3333, 0.4433], ["Ga", 0.6667, 0.6667, 0.4433], ["Ga", 0.8333, 1.0, 0.4433], ["Ga", 0.6667, 0.1667, 0.4433], ["Ga", 0.8333, 0.5, 0.4433], ["Ga", 0.0, 0.8333, 0.4433], ["Ga", 1.0, 0.3333, 0.4433], ["N", 0.0, 0.5, 0.4293], ["N", 0.1667, 0.8333, 0.4293], ["N", 0.0, 0.0, 0.4293], ["N", 0.1667, 0.3333, 0.4293], ["N", 0.3333, 0.6667, 0.4293], ["N", 0.3333, 0.1667, 0.4293], ["N", 0.5, 0.5, 0.4293], ["N", 0.6667, 0.8333, 0.4293], ["N", 0.5, 0.0, 0.4293], ["N", 0.6667, 0.3333, 0.4293], ["N", 0.8333, 0.6667, 0.4293], ["N", 0.8333, 0.1667, 0.4293], ["Ga", 0.0, 0.5, 0.3865], ["Ga", 0.1667, 0.8333, 0.3865], ["Ga", 0.0, 0.0, 0.3865], ["Ga", 0.1667, 0.3333, 0.3865], ["Ga", 0.3333, 0.6667, 0.3865], ["Ga", 0.3333, 0.1667, 0.3865], ["Ga", 0.5, 0.5, 0.3865], ["Ga", 0.6667, 0.8333, 0.3865], ["Ga", 0.5, 0.0, 0.3865], ["Ga", 0.6667, 0.3333, 0.3865], ["Ga", 0.8333, 0.6667, 0.3865], ["Ga", 0.8333, 0.1667, 0.3865], ["N", 0.1667, 0.6667, 0.3725], ["N", 0.3333, 1.0, 0.3725], ["N", 0.1667, 0.1667, 0.3725], ["N", 0.3333, 0.5, 0.3725], ["N", 0.5, 0.8333, 0.3725], ["N", 0.5, 0.3333, 0.3725], ["N", 0.6667, 0.6667, 0.3725], ["N", 0.8333, 1.0, 0.3725], ["N", 0.6667, 0.1667, 0.3725], ["N", 0.8333, 0.5, 0.3725], ["N", 0.0, 0.8333, 0.3725], ["N", 1.0, 0.3333, 0.3725], ["H", 0.3333, 1.0, 0.3502], ["H", 0.1667, 0.1667, 0.3502], ["H", 0.3333, 0.5, 0.3502], ["H", 0.5, 0.8333, 0.3502], ["H", 0.6667, 0.6667, 0.3502], ["H", 0.6667, 0.1667, 0.3502], ["H", 0.8333, 0.5, 0.3502], ["H", 0.0, 0.8333, 0.3502], ["H", 1.0, 0.3333, 0.3502], ["Ga", 0.0069, 0.5136, 0.0026], ["Ga", 0.17, 0.821, 0.994], ["Ga", 0.004, 0.0029, 0.0004], ["Ga", 0.1646, 0.3355, 0.0004], ["Ga", 0.3384, 0.6631, 0.0003], ["Ga", 0.3355, 0.1692, 0.0013], ["Ga", 0.5001, 0.4987, 0.9991], ["Ga", 0.679, 0.8414, 0.9961], ["Ga", 0.5011, 0.9991, 0.9999], ["Ga", 0.6659, 0.3345, 0.0036], ["Ga", 0.8387, 0.6658, 0.0051], ["Ga", 0.8338, 0.1758, 0.0022], ["N", 0.1818, 0.6736, 0.0159], ["N", 0.3309, 0.9977, 0.0122], ["N", 0.1677, 0.1689, 0.0143], ["N", 0.335, 0.4959, 0.0143], ["N", 0.5083, 0.8331, 0.0119], ["N", 0.4993, 0.3357, 0.0153], ["N", 0.67, 0.6687, 0.0121], ["N", 0.8393, 0.0078, 0.0135], ["N", 0.664, 0.166, 0.0158], ["N", 0.8328, 0.4991, 0.0162], ["N", 0.0073, 0.835, 0.0117], ["N", 0.0034, 0.3426, 0.0145], ["Ga", 0.1698, 0.6692, 0.0573], ["Ga", 0.3325, 0.9987, 0.0556], ["Ga", 0.1671, 0.1675, 0.0569], ["Ga", 0.3334, 0.4995, 0.0568], ["Ga", 0.5012, 0.8332, 0.0557], ["Ga", 0.4992, 0.3338, 0.0574], ["Ga", 0.6656, 0.6671, 0.0564], ["Ga", 0.8335, 0.0004, 0.0565], ["Ga", 0.6657, 0.1658, 0.0577], ["Ga", 0.8333, 0.4991, 0.0585], ["Ga", 0.0035, 0.8349, 0.0564], ["Ga", 0.0011, 0.3348, 0.0572], ["N", 0.0, 0.5, 0.0708], ["N", 0.1667, 0.8333, 0.0708], ["N", 0.0, 0.0, 0.0708], ["N", 0.1667, 0.3333, 0.0708], ["N", 0.3333, 0.6667, 0.0708], ["N", 0.3333, 0.1667, 0.0708], ["N", 0.5, 0.5, 0.0708], ["N", 0.6667, 0.8333, 0.0708], ["N", 0.5, 0.0, 0.0708], ["N", 0.6667, 0.3333, 0.0708], ["N", 0.8333, 0.6667, 0.0708], ["N", 0.8333, 0.1667, 0.0708], ["Ga", 0.0, 0.5, 0.1136], ["Ga", 0.1667, 0.8333, 0.1136], ["Ga", 0.0, 0.0, 0.1136], ["Ga", 0.1667, 0.3333, 0.1136], ["Ga", 0.3333, 0.6667, 0.1136], ["Ga", 0.3333, 0.1667, 0.1136], ["Ga", 0.5, 0.5, 0.1136], ["Ga", 0.6667, 0.8333, 0.1136], ["Ga", 0.5, 0.0, 0.1136], ["Ga", 0.6667, 0.3333, 0.1136], ["Ga", 0.8333, 0.6667, 0.1136], ["Ga", 0.8333, 0.1667, 0.1136], ["N", 0.1667, 0.6667, 0.1276], ["N", 0.3333, 1.0, 0.1276], ["N", 0.1667, 0.1667, 0.1276], ["N", 0.3333, 0.5, 0.1276], ["N", 0.5, 0.8333, 0.1276], ["N", 0.5, 0.3333, 0.1276], ["N", 0.6667, 0.6667, 0.1276], ["N", 0.8333, 1.0, 0.1276], ["N", 0.6667, 0.1667, 0.1276], ["N", 0.8333, 0.5, 0.1276], ["N", 0.0, 0.8333, 0.1276], ["N", 1.0, 0.3333, 0.1276], ["Ga", 0.1667, 0.6667, 0.1704], ["Ga", 0.3333, 1.0, 0.1704], ["Ga", 0.1667, 0.1667, 0.1704], ["Ga", 0.3333, 0.5, 0.1704], ["Ga", 0.5, 0.8333, 0.1704], ["Ga", 0.5, 0.3333, 0.1704], ["Ga", 0.6667, 0.6667, 0.1704], ["Ga", 0.8333, 1.0, 0.1704], ["Ga", 0.6667, 0.1667, 0.1704], ["Ga", 0.8333, 0.5, 0.1704], ["Ga", 0.0, 0.8333, 0.1704], ["Ga", 1.0, 0.3333, 0.1704], ["N", 0.0, 0.5, 0.1844], ["N", 0.1667, 0.8333, 0.1844], ["N", 0.0, 0.0, 0.1844], ["N", 0.1667, 0.3333, 0.1844], ["N", 0.3333, 0.6667, 0.1844], ["N", 0.3333, 0.1667, 0.1844], ["N", 0.5, 0.5, 0.1844], ["N", 0.6667, 0.8333, 0.1844], ["N", 0.5, 0.0, 0.1844], ["N", 0.6667, 0.3333, 0.1844], ["N", 0.8333, 0.6667, 0.1844], ["N", 0.8333, 0.1667, 0.1844], ["Ga", 0.0, 0.5, 0.2272], ["Ga", 0.1667, 0.8333, 0.2272], ["Ga", 0.0, 0.0, 0.2272], ["Ga", 0.1667, 0.3333, 0.2272], ["Ga", 0.3333, 0.6667, 0.2272], ["Ga", 0.3333, 0.1667, 0.2272], ["Ga", 0.5, 0.5, 0.2272], ["Ga", 0.6667, 0.8333, 0.2272], ["Ga", 0.5, 0.0, 0.2272], ["Ga", 0.6667, 0.3333, 0.2272], ["Ga", 0.8333, 0.6667, 0.2272], ["Ga", 0.8333, 0.1667, 0.2272], ["N", 0.1667, 0.6667, 0.2412], ["N", 0.3333, 1.0, 0.2412], ["N", 0.1667, 0.1667, 0.2412], ["N", 0.3333, 0.5, 0.2412], ["N", 0.5, 0.8333, 0.2412], ["N", 0.5, 0.3333, 0.2412], ["N", 0.6667, 0.6667, 0.2412], ["N", 0.8333, 1.0, 0.2412], ["N", 0.6667, 0.1667, 0.2412], ["N", 0.8333, 0.5, 0.2412], ["N", 0.0, 0.8333, 0.2412], ["N", 1.0, 0.3333, 0.2412], ["H", 0.3333, 1.0, 0.2635], ["H", 0.1667, 0.1667, 0.2635], ["H", 0.3333, 0.5, 0.2635], ["H", 0.5, 0.8333, 0.2635], ["H", 0.6667, 0.6667, 0.2635], ["H", 0.6667, 0.1667, 0.2635], ["H", 0.8333, 0.5, 0.2635], ["H", 0.0, 0.8333, 0.2635], ["H", 1.0, 0.3333, 0.2635], ["O", 0.5433, 0.9951, 0.7057], ["O", 0.1633, 0.1621, 0.9079], ["Al", 0.7576, 0.0923, 0.8892], ["Al", 0.4969, 0.3184, 0.836], ["O", 0.4481, 0.9164, 0.9038], ["O", 0.8766, 0.8646, 0.7581], ["Sn", 0.6728, 0.9926, 0.6723], ["O", 0.6436, 0.4506, 0.8146], ["Al", 0.9905, 0.272, 0.7958], ["O", 0.4315, 0.3957, 0.703], ["O", 0.906, 0.4969, 0.7071], ["Sn", 0.9218, 0.6194, 0.878], ["O", 0.0339, 0.4454, 0.9232], ["O", 0.2993, 0.657, 0.806], ["O", 0.0807, 0.135, 0.7143], ["O", 0.371, 0.1957, 0.8114], ["O", 0.5179, 0.2172, 0.8637], ["N", 0.7333, 0.8896, 0.7016], ["O", 0.6855, 0.9019, 0.8897], ["Sn", 0.1713, 0.2831, 0.7488], ["Al", 0.4339, 0.0216, 0.8715], ["O", 0.5287, 0.026, 0.9601], ["Al", 0.9032, 0.4808, 0.7445], ["O", 0.1515, 0.3915, 0.8686], ["Al", 0.6503, 0.3, 0.8913], ["O", 0.2882, 0.9812, 0.7087], ["O", 0.5249, 0.2315, 0.7045], ["Sn", 0.3287, 0.5077, 0.6749], ["O", 0.0391, 0.817, 0.8584], ["O", 0.5145, 0.5204, 0.6548], ["O", 0.02, 0.6226, 0.9708], ["O", 0.6459, 0.3345, 0.9637], ["Al", 0.6596, 0.7015, 0.6746], ["Al", 0.5049, 0.3324, 0.9424], ["O", 0.5626, 0.6483, 0.8145], ["O", 0.0294, 0.0223, 0.9592], ["O", 0.8256, 0.2276, 0.9638], ["O", 0.7296, 0.2145, 0.9103], ["N", 0.7432, 0.3356, 0.7608], ["O", 0.5448, 0.4303, 0.754], ["O", 0.2766, 0.1732, 0.7455], ["O", 0.509, 0.0108, 0.6537], ["O", 0.822, 0.1346, 0.7996], ["O", 0.3413, 0.768, 0.7396], ["Al", 0.532, 0.5013, 0.889], ["Al", 0.4582, 0.7224, 0.8231], ["N", 0.0236, 0.3445, 0.758], ["O", 0.0329, 0.7099, 0.9126], ["Al", 0.8402, 0.431, 0.6738], ["O", 0.2491, 0.8527, 0.9542], ["O", 0.308, 0.6418, 0.9091], ["Al", 0.8243, 0.8117, 0.7212], ["O", 0.8296, 0.7551, 0.8073], ["Sn", 0.5504, 0.836, 0.7266], ["Al", 0.5162, 0.3447, 0.6734], ["Al", 0.2353, 0.5757, 0.8737], ["O", 0.3102, 0.6151, 0.961], ["Al", 0.1843, 0.1285, 0.8155], ["Sn", 0.1449, 0.6446, 0.9365], ["O", 0.3839, 0.1765, 0.6574], ["Al", 0.6904, 0.455, 0.7757], ["O", 0.0287, 0.001, 0.6527], ["Al", 0.7025, 0.0801, 0.8309], ["O", 0.0704, 0.7051, 0.8034], ["O", 0.6173, 0.8946, 0.8175], ["O", 0.6972, 0.6371, 0.7093], ["O", 0.3013, 0.6533, 0.6505], ["Al", 0.1465, 0.8455, 0.8277], ["Al", 0.3923, 0.5534, 0.9346], ["Sn", 0.6737, 0.1414, 0.77], ["Al", 0.1436, 0.0017, 0.7242], ["O", 0.9931, 0.5023, 0.6519], ["O", 0.8588, 0.1892, 0.8573], ["Al", 0.9735, 0.3801, 0.8573], ["N", 0.7273, 0.6341, 0.869], ["O", 0.189, 0.5625, 0.6983], ["Al", 0.6586, 0.1927, 0.9465], ["Al", 0.5236, 0.5525, 0.7292], ["O", 0.1217, 0.2979, 0.9592], ["Al", 0.9951, 0.835, 0.667], ["O", 0.0824, 0.5785, 0.8632], ["O", 0.603, 0.0419, 0.8633], ["O", 0.5551, 0.6632, 0.9082], ["O", 0.4243, 0.3986, 0.8583], ["O", 0.6602, 0.9619, 0.76], ["Sn", 0.0227, 0.1625, 0.6739], ["Al", 0.9682, 0.2836, 0.9387], ["Sn", 0.1048, 0.9794, 0.8867], ["O", 0.8235, 0.7151, 0.6546], ["Al", 0.4469, 0.2833, 0.7307], ["O", 0.3307, 0.9463, 0.8359], ["N", 0.1877, 0.3294, 0.6558], ["Al", 0.3005, 0.905, 0.7433], ["O", 0.7331, 0.8627, 0.9578], ["O", 0.4985, 0.1764, 0.9241], ["N", 0.0762, 0.5039, 0.7599], ["O", 0.908, 0.8826, 0.9066], ["O", 0.895, 0.1209, 0.9187], ["O", 0.1223, 0.2204, 0.7944], ["Al", 0.1755, 0.1808, 0.946], ["Al", 0.9753, 0.7852, 0.7791], ["Al", 0.4405, 0.0701, 0.6844], ["O", 0.5758, 0.7018, 0.754], ["O", 0.016, 0.4114, 0.8183], ["O", 0.4845, 0.4844, 0.9582], ["O", 0.8198, 0.4118, 0.8707], ["N", 0.6802, 0.3786, 0.656], ["O", 0.3197, 0.4847, 0.7408], ["Al", 0.122, 0.577, 0.7994], ["O", 0.1294, 0.8729, 0.7524], ["Al", 0.2322, 0.5838, 0.7356], ["O", 0.5969, 0.1391, 0.811], ["Al", 0.388, 0.9875, 0.9315], ["Sn", 0.7091, 0.8269, 0.7861], ["Al", 0.6955, 0.6233, 0.8288], ["Al", 0.244, 0.3011, 0.8785], ["Al", 0.4925, 0.79, 0.8939], ["O", 0.6099, 0.4226, 0.9095], ["O", 0.4263, 0.0254, 0.7681], ["O", 0.6293, 0.8137, 0.6494], ["O", 0.859, 0.6015, 0.7643], ["Al", 0.8779, 0.9708, 0.9371], ["O", 0.4811, 0.6554, 0.6993], ["O", 0.1665, 0.138, 0.8542], ["Al", 0.4161, 0.0623, 0.8052], ["O", 0.3331, 0.2055, 0.9606], ["O", 0.2841, 0.9917, 0.8957], ["O", 0.356, 0.416, 0.9087], ["Al", 0.1478, 0.6373, 0.6677], ["O", 0.4089, 0.7006, 0.8603], ["O", 0.1242, 0.7861, 0.6565], ["N", 0.8488, 0.1681, 0.6584], ["O", 0.9911, 0.8655, 0.7044], ["Al", 0.7359, 0.775, 0.8924], ["O", 0.1126, 0.9547, 0.8052]]}, "structure_after_r2scan": {"lattice_angstrom": [[9.567, 5.524, 0.0], [-9.567, 5.524, 0.0], [0.0, 0.0, 45.719]], "sites_fractional": [["Ga", 0.9958, 0.4985, 0.611], ["Ga", 0.1623, 0.8294, 0.6132], ["Ga", 0.0028, 0.0053, 0.6134], ["Ga", 0.1712, 0.3367, 0.6137], ["Ga", 0.3333, 0.6711, 0.6101], ["Ga", 0.336, 0.1672, 0.618], ["Ga", 0.502, 0.5054, 0.6127], ["Ga", 0.6641, 0.8346, 0.6104], ["Ga", 0.4998, 0.0042, 0.6141], ["Ga", 0.6672, 0.3389, 0.6163], ["Ga", 0.8276, 0.6685, 0.6141], ["Ga", 0.8333, 0.1723, 0.6151], ["N", 0.1631, 0.6669, 0.5983], ["N", 0.3295, 0.9986, 0.6013], ["N", 0.172, 0.1684, 0.6002], ["N", 0.3354, 0.5043, 0.5986], ["N", 0.4984, 0.8389, 0.5982], ["N", 0.4976, 0.3346, 0.6009], ["N", 0.6664, 0.6692, 0.598], ["N", 0.8349, 0.005, 0.6001], ["N", 0.6662, 0.1705, 0.6], ["N", 0.8322, 0.5053, 0.5993], ["N", 0.9986, 0.8346, 0.6001], ["N", 0.001, 0.3334, 0.5993], ["Ga", 0.1657, 0.6669, 0.5561], ["Ga", 0.333, 0.0006, 0.5579], ["Ga", 0.1686, 0.167, 0.5576], ["Ga", 0.3337, 0.4999, 0.5565], ["Ga", 0.4998, 0.8349, 0.5562], ["Ga", 0.4994, 0.3327, 0.558], ["Ga", 0.6668, 0.6663, 0.5562], ["Ga", 0.8345, 0.0019, 0.5572], ["Ga", 0.6669, 0.1676, 0.5576], ["Ga", 0.8321, 0.5005, 0.557], ["Ga", 0.9995, 0.8332, 0.5572], ["Ga", 0.0, 0.3325, 0.557], ["N", 0.0, 0.5, 0.5429], ["N", 0.1667, 0.8333, 0.5429], ["N", 0.0, 0.0, 0.5429], ["N", 0.1667, 0.3333, 0.5429], ["N", 0.3333, 0.6667, 0.5429], ["N", 0.3333, 0.1667, 0.5429], ["N", 0.5, 0.5, 0.5429], ["N", 0.6667, 0.8333, 0.5429], ["N", 0.5, 0.0, 0.5429], ["N", 0.6667, 0.3333, 0.5429], ["N", 0.8333, 0.6667, 0.5429], ["N", 0.8333, 0.1667, 0.5429], ["Ga", 0.0, 0.5, 0.5001], ["Ga", 0.1667, 0.8333, 0.5001], ["Ga", 0.0, 0.0, 0.5001], ["Ga", 0.1667, 0.3333, 0.5001], ["Ga", 0.3333, 0.6667, 0.5001], ["Ga", 0.3333, 0.1667, 0.5001], ["Ga", 0.5, 0.5, 0.5001], ["Ga", 0.6667, 0.8333, 0.5001], ["Ga", 0.5, 0.0, 0.5001], ["Ga", 0.6667, 0.3333, 0.5001], ["Ga", 0.8333, 0.6667, 0.5001], ["Ga", 0.8333, 0.1667, 0.5001], ["N", 0.1667, 0.6667, 0.4861], ["N", 0.3333, 1.0, 0.4861], ["N", 0.1667, 0.1667, 0.4861], ["N", 0.3333, 0.5, 0.4861], ["N", 0.5, 0.8333, 0.4861], ["N", 0.5, 0.3333, 0.4861], ["N", 0.6667, 0.6667, 0.4861], ["N", 0.8333, 1.0, 0.4861], ["N", 0.6667, 0.1667, 0.4861], ["N", 0.8333, 0.5, 0.4861], ["N", 0.0, 0.8333, 0.4861], ["N", 1.0, 0.3333, 0.4861], ["Ga", 0.1667, 0.6667, 0.4433], ["Ga", 0.3333, 1.0, 0.4433], ["Ga", 0.1667, 0.1667, 0.4433], ["Ga", 0.3333, 0.5, 0.4433], ["Ga", 0.5, 0.8333, 0.4433], ["Ga", 0.5, 0.3333, 0.4433], ["Ga", 0.6667, 0.6667, 0.4433], ["Ga", 0.8333, 1.0, 0.4433], ["Ga", 0.6667, 0.1667, 0.4433], ["Ga", 0.8333, 0.5, 0.4433], ["Ga", 0.0, 0.8333, 0.4433], ["Ga", 1.0, 0.3333, 0.4433], ["N", 0.0, 0.5, 0.4293], ["N", 0.1667, 0.8333, 0.4293], ["N", 0.0, 0.0, 0.4293], ["N", 0.1667, 0.3333, 0.4293], ["N", 0.3333, 0.6667, 0.4293], ["N", 0.3333, 0.1667, 0.4293], ["N", 0.5, 0.5, 0.4293], ["N", 0.6667, 0.8333, 0.4293], ["N", 0.5, 0.0, 0.4293], ["N", 0.6667, 0.3333, 0.4293], ["N", 0.8333, 0.6667, 0.4293], ["N", 0.8333, 0.1667, 0.4293], ["Ga", 0.0, 0.5, 0.3865], ["Ga", 0.1667, 0.8333, 0.3865], ["Ga", 0.0, 0.0, 0.3865], ["Ga", 0.1667, 0.3333, 0.3865], ["Ga", 0.3333, 0.6667, 0.3865], ["Ga", 0.3333, 0.1667, 0.3865], ["Ga", 0.5, 0.5, 0.3865], ["Ga", 0.6667, 0.8333, 0.3865], ["Ga", 0.5, 0.0, 0.3865], ["Ga", 0.6667, 0.3333, 0.3865], ["Ga", 0.8333, 0.6667, 0.3865], ["Ga", 0.8333, 0.1667, 0.3865], ["N", 0.1667, 0.6667, 0.3725], ["N", 0.3333, 1.0, 0.3725], ["N", 0.1667, 0.1667, 0.3725], ["N", 0.3333, 0.5, 0.3725], ["N", 0.5, 0.8333, 0.3725], ["N", 0.5, 0.3333, 0.3725], ["N", 0.6667, 0.6667, 0.3725], ["N", 0.8333, 1.0, 0.3725], ["N", 0.6667, 0.1667, 0.3725], ["N", 0.8333, 0.5, 0.3725], ["N", 0.0, 0.8333, 0.3725], ["N", 1.0, 0.3333, 0.3725], ["H", 0.3333, 1.0, 0.3502], ["H", 0.1667, 0.1667, 0.3502], ["H", 0.3333, 0.5, 0.3502], ["H", 0.5, 0.8333, 0.3502], ["H", 0.6667, 0.6667, 0.3502], ["H", 0.6667, 0.1667, 0.3502], ["H", 0.8333, 0.5, 0.3502], ["H", 0.0, 0.8333, 0.3502], ["H", 1.0, 0.3333, 0.3502], ["Ga", 0.003, 0.5078, 0.0025], ["Ga", 0.1692, 0.8181, 0.9942], ["Ga", 0.0012, 0.9983, 0.0005], ["Ga", 0.162, 0.3308, 0.0002], ["Ga", 0.3352, 0.6579, 0.0001], ["Ga", 0.3327, 0.1656, 0.0017], ["Ga", 0.498, 0.4944, 0.999], ["Ga", 0.6761, 0.8362, 0.9964], ["Ga", 0.4989, 0.9941, 0.0004], ["Ga", 0.6632, 0.33, 0.0035], ["Ga", 0.8368, 0.6621, 0.0044], ["Ga", 0.8307, 0.1711, 0.0023], ["N", 0.1785, 0.6692, 0.0156], ["N", 0.3296, 0.9948, 0.0124], ["N", 0.1647, 0.1651, 0.0145], ["N", 0.3327, 0.4913, 0.0144], ["N", 0.5052, 0.8277, 0.0123], ["N", 0.4974, 0.3321, 0.0155], ["N", 0.6683, 0.6646, 0.0124], ["N", 0.8367, 0.0036, 0.0136], ["N", 0.6619, 0.1622, 0.0161], ["N", 0.8301, 0.4955, 0.0162], ["N", 0.0055, 0.8306, 0.0118], ["N", 0.0011, 0.3383, 0.0144], ["Ga", 0.1695, 0.6688, 0.0571], ["Ga", 0.3324, 0.9985, 0.0557], ["Ga", 0.1667, 0.1672, 0.057], ["Ga", 0.333, 0.4989, 0.0567], ["Ga", 0.5008, 0.8322, 0.0558], ["Ga", 0.4991, 0.3336, 0.0574], ["Ga", 0.6655, 0.6665, 0.0563], ["Ga", 0.8332, 0.0, 0.0565], ["Ga", 0.6655, 0.1655, 0.0578], ["Ga", 0.8329, 0.4989, 0.0584], ["Ga", 0.003, 0.8341, 0.0563], ["Ga", 0.0008, 0.3344, 0.0571], ["N", 0.0, 0.5, 0.0708], ["N", 0.1667, 0.8333, 0.0708], ["N", 0.0, 0.0, 0.0708], ["N", 0.1667, 0.3333, 0.0708], ["N", 0.3333, 0.6667, 0.0708], ["N", 0.3333, 0.1667, 0.0708], ["N", 0.5, 0.5, 0.0708], ["N", 0.6667, 0.8333, 0.0708], ["N", 0.5, 0.0, 0.0708], ["N", 0.6667, 0.3333, 0.0708], ["N", 0.8333, 0.6667, 0.0708], ["N", 0.8333, 0.1667, 0.0708], ["Ga", 0.0, 0.5, 0.1136], ["Ga", 0.1667, 0.8333, 0.1136], ["Ga", 0.0, 0.0, 0.1136], ["Ga", 0.1667, 0.3333, 0.1136], ["Ga", 0.3333, 0.6667, 0.1136], ["Ga", 0.3333, 0.1667, 0.1136], ["Ga", 0.5, 0.5, 0.1136], ["Ga", 0.6667, 0.8333, 0.1136], ["Ga", 0.5, 0.0, 0.1136], ["Ga", 0.6667, 0.3333, 0.1136], ["Ga", 0.8333, 0.6667, 0.1136], ["Ga", 0.8333, 0.1667, 0.1136], ["N", 0.1667, 0.6667, 0.1276], ["N", 0.3333, 1.0, 0.1276], ["N", 0.1667, 0.1667, 0.1276], ["N", 0.3333, 0.5, 0.1276], ["N", 0.5, 0.8333, 0.1276], ["N", 0.5, 0.3333, 0.1276], ["N", 0.6667, 0.6667, 0.1276], ["N", 0.8333, 1.0, 0.1276], ["N", 0.6667, 0.1667, 0.1276], ["N", 0.8333, 0.5, 0.1276], ["N", 0.0, 0.8333, 0.1276], ["N", 1.0, 0.3333, 0.1276], ["Ga", 0.1667, 0.6667, 0.1704], ["Ga", 0.3333, 1.0, 0.1704], ["Ga", 0.1667, 0.1667, 0.1704], ["Ga", 0.3333, 0.5, 0.1704], ["Ga", 0.5, 0.8333, 0.1704], ["Ga", 0.5, 0.3333, 0.1704], ["Ga", 0.6667, 0.6667, 0.1704], ["Ga", 0.8333, 1.0, 0.1704], ["Ga", 0.6667, 0.1667, 0.1704], ["Ga", 0.8333, 0.5, 0.1704], ["Ga", 0.0, 0.8333, 0.1704], ["Ga", 1.0, 0.3333, 0.1704], ["N", 0.0, 0.5, 0.1844], ["N", 0.1667, 0.8333, 0.1844], ["N", 0.0, 0.0, 0.1844], ["N", 0.1667, 0.3333, 0.1844], ["N", 0.3333, 0.6667, 0.1844], ["N", 0.3333, 0.1667, 0.1844], ["N", 0.5, 0.5, 0.1844], ["N", 0.6667, 0.8333, 0.1844], ["N", 0.5, 0.0, 0.1844], ["N", 0.6667, 0.3333, 0.1844], ["N", 0.8333, 0.6667, 0.1844], ["N", 0.8333, 0.1667, 0.1844], ["Ga", 0.0, 0.5, 0.2272], ["Ga", 0.1667, 0.8333, 0.2272], ["Ga", 0.0, 0.0, 0.2272], ["Ga", 0.1667, 0.3333, 0.2272], ["Ga", 0.3333, 0.6667, 0.2272], ["Ga", 0.3333, 0.1667, 0.2272], ["Ga", 0.5, 0.5, 0.2272], ["Ga", 0.6667, 0.8333, 0.2272], ["Ga", 0.5, 0.0, 0.2272], ["Ga", 0.6667, 0.3333, 0.2272], ["Ga", 0.8333, 0.6667, 0.2272], ["Ga", 0.8333, 0.1667, 0.2272], ["N", 0.1667, 0.6667, 0.2412], ["N", 0.3333, 1.0, 0.2412], ["N", 0.1667, 0.1667, 0.2412], ["N", 0.3333, 0.5, 0.2412], ["N", 0.5, 0.8333, 0.2412], ["N", 0.5, 0.3333, 0.2412], ["N", 0.6667, 0.6667, 0.2412], ["N", 0.8333, 1.0, 0.2412], ["N", 0.6667, 0.1667, 0.2412], ["N", 0.8333, 0.5, 0.2412], ["N", 0.0, 0.8333, 0.2412], ["N", 1.0, 0.3333, 0.2412], ["H", 0.3333, 1.0, 0.2635], ["H", 0.1667, 0.1667, 0.2635], ["H", 0.3333, 0.5, 0.2635], ["H", 0.5, 0.8333, 0.2635], ["H", 0.6667, 0.6667, 0.2635], ["H", 0.6667, 0.1667, 0.2635], ["H", 0.8333, 0.5, 0.2635], ["H", 0.0, 0.8333, 0.2635], ["H", 1.0, 0.3333, 0.2635], ["O", 0.5334, 0.9713, 0.7071], ["O", 0.1565, 0.1433, 0.9084], ["Al", 0.7503, 0.0746, 0.8902], ["Al", 0.491, 0.295, 0.8366], ["O", 0.4418, 0.8967, 0.9053], ["O", 0.86, 0.8215, 0.7591], ["Sn", 0.681, 0.9983, 0.6744], ["O", 0.6378, 0.4252, 0.8159], ["Al", 0.9863, 0.2495, 0.797], ["O", 0.4557, 0.3865, 0.7019], ["O", 0.8844, 0.4111, 0.7073], ["Sn", 0.9169, 0.6022, 0.8778], ["O", 0.0232, 0.4305, 0.9234], ["O", 0.2895, 0.633, 0.8087], ["O", 0.0426, 0.0654, 0.7314], ["O", 0.3662, 0.1715, 0.8126], ["O", 0.514, 0.1955, 0.8646], ["N", 0.7276, 0.8789, 0.7023], ["O", 0.6838, 0.8855, 0.8921], ["Sn", 0.1605, 0.2507, 0.7494], ["Al", 0.4279, 0.9998, 0.8718], ["O", 0.5242, 0.0111, 0.9607], ["Al", 0.8925, 0.433, 0.7443], ["O", 0.1487, 0.3736, 0.8693], ["Al", 0.6478, 0.2864, 0.8911], ["O", 0.2794, 0.9527, 0.7105], ["O", 0.5225, 0.2026, 0.7053], ["Sn", 0.3289, 0.5111, 0.6727], ["O", 0.032, 0.798, 0.859], ["O", 0.5162, 0.5445, 0.6529], ["O", 0.0116, 0.6071, 0.9699], ["O", 0.6379, 0.322, 0.964], ["Al", 0.6608, 0.7006, 0.6739], ["Al", 0.4962, 0.3187, 0.9424], ["O", 0.5531, 0.6201, 0.8153], ["O", 0.0238, 0.0122, 0.9596], ["O", 0.8175, 0.2162, 0.964], ["O", 0.718, 0.1958, 0.9108], ["N", 0.729, 0.3024, 0.7627], ["O", 0.5514, 0.4193, 0.7539], ["O", 0.29, 0.1624, 0.7454], ["O", 0.5064, 1.0, 0.6548], ["O", 0.8172, 0.1118, 0.8015], ["O", 0.3369, 0.7417, 0.7416], ["Al", 0.527, 0.4832, 0.8893], ["Al", 0.4531, 0.6994, 0.8236], ["N", 0.0198, 0.3215, 0.7597], ["O", 0.0271, 0.6945, 0.9126], ["Al", 0.8373, 0.3645, 0.6717], ["O", 0.2425, 0.8402, 0.9548], ["O", 0.2996, 0.6213, 0.9093], ["Al", 0.8309, 0.8104, 0.7206], ["O", 0.8223, 0.7237, 0.808], ["Sn", 0.5438, 0.8142, 0.7271], ["Al", 0.5248, 0.3146, 0.6751], ["Al", 0.2317, 0.5584, 0.8733], ["O", 0.3048, 0.6032, 0.9612], ["Al", 0.1801, 0.1074, 0.8162], ["Sn", 0.139, 0.6296, 0.9363], ["O", 0.3814, 0.1612, 0.6578], ["Al", 0.6877, 0.4311, 0.7762], ["O", 0.0226, 0.0042, 0.6539], ["Al", 0.6958, 0.0536, 0.8318], ["O", 0.0587, 0.6779, 0.8053], ["O", 0.6153, 0.8681, 0.8185], ["O", 0.701, 0.6368, 0.7086], ["O", 0.3001, 0.6585, 0.65], ["Al", 0.1389, 0.8226, 0.8281], ["Al", 0.3856, 0.5385, 0.9344], ["Sn", 0.6648, 0.1108, 0.7717], ["Al", 0.1362, 0.9737, 0.7278], ["O", 0.993, 0.4939, 0.6519], ["O", 0.8518, 0.1713, 0.8589], ["Al", 0.9688, 0.3606, 0.8576], ["N", 0.7211, 0.6149, 0.87], ["O", 0.1869, 0.5651, 0.6978], ["Al", 0.6483, 0.1789, 0.9469], ["Al", 0.53, 0.5378, 0.7275], ["O", 0.1138, 0.2868, 0.9595], ["Al", 0.9938, 0.8381, 0.6664], ["O", 0.0762, 0.5588, 0.8644], ["O", 0.5954, 0.0141, 0.8644], ["O", 0.5481, 0.6444, 0.9083], ["O", 0.4193, 0.3762, 0.8593], ["O", 0.6566, 0.9357, 0.7613], ["Sn", 0.0267, 0.1875, 0.68], ["Al", 0.9592, 0.27, 0.939], ["Sn", 0.1007, 0.9608, 0.8871], ["O", 0.8223, 0.7184, 0.6536], ["Al", 0.4551, 0.2715, 0.7307], ["O", 0.323, 0.9221, 0.8373], ["N", 0.1949, 0.3306, 0.6542], ["Al", 0.2942, 0.8761, 0.7444], ["O", 0.7291, 0.8494, 0.9583], ["O", 0.4861, 0.1588, 0.9259], ["N", 0.0721, 0.4813, 0.7605], ["O", 0.9035, 0.8661, 0.9073], ["O", 0.8891, 0.1076, 0.9195], ["O", 0.1205, 0.2027, 0.7968], ["Al", 0.1687, 0.1705, 0.946], ["Al", 0.9628, 0.7464, 0.7785], ["Al", 0.4288, 0.0415, 0.686], ["O", 0.5599, 0.6742, 0.7547], ["O", 0.0096, 0.3903, 0.8193], ["O", 0.4815, 0.4758, 0.9585], ["O", 0.8141, 0.3949, 0.871], ["N", 0.6858, 0.3656, 0.6562], ["O", 0.3041, 0.4509, 0.737], ["Al", 0.1145, 0.5535, 0.7994], ["O", 0.1225, 0.8403, 0.7543], ["Al", 0.2243, 0.5579, 0.7348], ["O", 0.5876, 0.1091, 0.8127], ["Al", 0.381, 0.9713, 0.9318], ["Sn", 0.6995, 0.7942, 0.7858], ["Al", 0.6873, 0.5973, 0.8296], ["Al", 0.2393, 0.2813, 0.8789], ["Al", 0.4899, 0.7754, 0.8941], ["O", 0.6046, 0.4045, 0.9099], ["O", 0.4197, 0.9942, 0.7697], ["O", 0.6402, 0.8269, 0.65], ["O", 0.8572, 0.5665, 0.7641], ["Al", 0.872, 0.9562, 0.937], ["O", 0.4756, 0.6405, 0.7002], ["O", 0.1627, 0.1181, 0.8553], ["Al", 0.4079, 0.0364, 0.806], ["O", 0.3258, 0.1991, 0.9614], ["O", 0.2786, 0.9715, 0.8963], ["O", 0.3509, 0.395, 0.91], ["Al", 0.1432, 0.6354, 0.6672], ["O", 0.4069, 0.6826, 0.8611], ["O", 0.1197, 0.7836, 0.6552], ["N", 0.8377, 0.1868, 0.6579], ["O", 0.9922, 0.8459, 0.7044], ["Al", 0.7313, 0.7563, 0.8931], ["O", 0.1105, 0.9347, 0.8064]]}, "definitions": "The barrier for holes is the channel's valence edge less the insulator's, and that for electrons is the insulator's conduction edge less the channel's. By our own rule, the glass's valence edge passes over one filled level for every 20 anions, which in oxides usually puts it 0.2 to 0.7 eV under the highest, and with nitrogen can put it further. Its conduction edge passes over up to as many empty levels that are spread over fewer than ten atoms.", "run_times": ["r²SCAN and HSE06 on the channel's crystal (4 atoms): 11 s on 16 vCPUs (Intel Xeon).", "melt, quench and vibrations of the glass with PET-MAD, 6 runs (126 atoms): 1,376 to 3,179 s each on 4 vCPUs (AMD EPYC, Intel Xeon).", "r²SCAN relaxation of the glass in the DFT code, 6 runs (126 atoms): 186 to 390 s each on 16 vCPUs (Intel Xeon).", "levels of the glass in the DFT code, once with HSE06 and twice with dielectric-dependent PBE0, 6 runs (126 atoms): 310 to 476 s each on 16 vCPUs (Intel Xeon).", "melt and quench of the insulator on the channel with PET-MAD, 10 runs (303 atoms): 723 to 2,277 s each on 16 vCPUs (AMD EPYC, Intel Xeon).", "r²SCAN relaxation of the stack in the DFT code, 10 runs (393 atoms): 369 to 1,063 s each on 16 vCPUs (Intel Xeon)."]}